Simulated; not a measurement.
{"formula": "TmAl2", "space_group": "Fd-3m", "property": "surface energy and work function", "of": {"face": "(1 1 0)", "termination": "half a plane of Al, with TmAl at 1.37 Å beneath it as cut"}, "method": {"name": "r²SCAN on a slab", "program": "our DFT code", "known_error": "In our r²SCAN tests, work functions were 0.2 eV too low on average and up to 0.7 (37 faces of 16 crystals), and five elements' mean surface energies within 21% of measurement; compounds' are untested."}, "notes": ["The surface stress is rough: in our test on one face of a metal, it went from 0.8 to 1.9 N/m with the mesh and the thickness.", "The cut leaves half of one plane on each side, and a face that ends in a whole plane can have very different values.", "The cut breaks 32.9 Tm–Al (3.22 Å), 14.1 Al–Al (2.74 Å) and 4.7 Tm–Tm (3.36 Å) bonds per nm², for the two new faces together.", "The slab is bare and stoichiometric. A learned potential (PET-OMat) chose its cut and starting positions, from which r²SCAN relaxed it. A reconstruction may have been missed, and no other thickness was tried.", "The remaining notes are on the crystal's structure and ground state.", "Tm is calculated as trivalent, with its 4f electrons held in the core, so their moment and levels are left out. Its PAW file is pslibrary's, regenerated with an added f projector that was set by agreement with VASP."], "caution": "The crystal's structure or ground state is in some doubt; see the notes after the results.", "structure": {"origin_choice": 2, "cell": {"a": 7.756}, "sites": [["Tm", "8a", 0.125, 0.125, 0.125], ["Al", "16d", 0.5, 0.5, 0.5]], "relaxed_in": "r²SCAN", "starting_structure": "a calculated one from the Materials Project", "slab": {"atoms": 30, "thickness_A": 13.7, "surface_cell": {"a": 5.48, "b": 7.76, "gamma": 90.0}}}, "values": {"surface_energy_J_per_m2": 1.49, "work_function_eV": 4.02, "tensile_surface_stress_averaged_over_directions_N_per_m": 0.8, "outer_atoms_move_out_from_slab_middle_A": {"Al": -0.17}}, "ground_state": {"method": "r²SCAN", "program": "our DFT code", "energy_above_hull_meV_per_atom": 0, "magnetic_order_without_4f_moments": "none"}, "notes_on_the_results": {"notes": ["Another cut of this face gives 1.56 J/m², as the mean of its two sides.", "The remaining notes are on the crystal's structure and ground state.", "Learned potentials relaxed some other structures of this formula and put them higher, and DFT didn't calculate them, so one may still be lower."]}, "run_times": {"this_property": ["The learned potential PET-OMat, first guess at the structure, which DFT may not use (6 atoms): 8 s on 4 vCPUs (AMD EPYC).", "The learned potential PET-OMat, screening and relaxations of candidate slabs, 3 runs (at most 112 atoms): from 28 s (1 face) to 75 s (7 faces) on 16 vCPUs, summing to 2.3 min.", "Our DFT code, r²SCAN relaxation in a fixed cell, 7 runs (cell with vacuum): from 9 s (18 atoms, 49 k-points, 4 steps) to 40 s (36 atoms, 28 k-points, 4 steps) on 16 vCPUs (AMD EPYC), summing to 3.4 min.", "Our DFT code, r²SCAN single point, 10 runs: from 13 s (18 atoms, 100 k-points, cell with vacuum) to 71 s (36 atoms, 60 k-points, cell with vacuum) on 16 vCPUs, summing to 5.5 min.", "Our DFT code, r²SCAN single point, 3 runs (6 atoms): from 34 s (1,500 k-points) to 67 s (1,680 k-points) on 4 vCPUs (AMD EPYC), summing to 2.3 min.", "Together these used 3.1 vCPU-hours.", "These runs were for 7 cuts of its faces together."]}}